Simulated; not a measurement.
{"formula": "NaTl2InI4", "space_group": "P2/m", "property": "electric field gradients and quadrupole couplings", "method": {"name": "r²SCAN+rVV10", "program": "dft", "known_error": "In our tests on 74 crystals, 83 quadrupole couplings of various elements lay typically 10% from the measured ones, and within 25% four times in five, though small ones can be far off."}, "notes": ["The gradients are for atoms at rest. Vzz is the tensor's principal value of largest size. A coupling is the size of eQVzz/h, for the isotope's tabulated quadrupole moment Q (Stone, IAEA, INDC(NDS)-0833, 2021). A site's number counts its element's sites in the structure's order.", "Spin–orbit coupling is left out, which can move the gradients at and beside Tl, In and I. In our tests it moved some heavy elements' by next to nothing, and Bi's in Bi₂Se₃ by over half.", "We haven't compared a gradient at Tl1 and Tl2 with measurement, so the known error doesn't cover it.", "The remaining notes are on the crystal's structure and ground state.", "Without spin–orbit coupling, the gap in r²SCAN+rVV10 of a halide of Tl or Pb is typically about 10% too narrow.", "With spin–orbit coupling a gap in r²SCAN+rVV10 is usually too narrow, so it needn't be nearer the real one than the gap without."], "caution": "Some of these results are doubtful; see the notes after them.", "values": {"sites": {"Na": {"Vzz_1e21_V_per_m2": 0.058, "asymmetry": 0.32, "isotope": "23Na", "quadrupole_coupling_size_MHz": 0.146, "highest_NQR_line_MHz": 0.074}, "Tl1": {"Vzz_1e21_V_per_m2": -2.03, "asymmetry": 0.52}, "Tl2": {"Vzz_1e21_V_per_m2": -1.42, "asymmetry": 0.49}, "In": {"Vzz_1e21_V_per_m2": -0.66, "asymmetry": 0.84, "isotope": "115In", "quadrupole_coupling_size_MHz": 12.4, "highest_NQR_line_MHz": 1.94}, "I1": {"Vzz_1e21_V_per_m2": -2.13, "asymmetry": 0.48, "Vzz_axis": "along its bonds to Na and Tl", "isotope": "127I", "quadrupole_coupling_size_MHz": 35.4, "highest_NQR_line_MHz": 10.2}, "I2": {"Vzz_1e21_V_per_m2": 2.12, "asymmetry": 0.77, "Vzz_axis": "along its bonds to In and Tl", "isotope": "127I", "quadrupole_coupling_size_MHz": 35.3, "highest_NQR_line_MHz": 9.7}}}, "structure": {"cell": {"a": 8.367, "b": 4.775, "c": 8.374, "beta": 108.99}, "sites": [["Na", "1a", 0, 0, 0], ["Tl", "1f", 0, 0.5, 0.5], ["Tl", "1g", 0.5, 0, 0.5], ["In", "1e", 0.5, 0.5, 0], ["I", "2m", 0.2425, 0, 0.7619], ["I", "2n", 0.2333, 0.5, 0.2312]], "relaxed_in": "r²SCAN+rVV10", "starting_structure": "a calculated one from the Alexandria database"}, "ground_state": {"method": "r²SCAN+rVV10", "program": "dft", "energy_above_hull_meV_per_atom": 36, "magnetic_order": "none"}, "notes_on_the_results": {"notes": ["By Löwdin's projections, I1's p orbital along the axis of Vzz holds 1.81 electrons, and the two across it 1.73 each on average; I2's p orbital along the axis of Vzz holds 1.74 electrons, and the two across it 1.82 each on average. These counts move charge from anions to cations, so they compare only between sites with like neighbours, and to about 0.03 electron. In our tests an imbalance of under 0.2 electron followed the gradient poorly.", "Where the asymmetry is near 1, Vzz's sign and axis say little."]}, "run_times": {"this_property": ["r²SCAN+rVV10 single point with electric field gradients (8 atoms, 120 k-points): 22 s on 4 vCPUs (Intel Xeon).", "r²SCAN+rVV10 single point (8 atoms, 120 k-points): 31 s on 4 vCPUs (Intel Xeon).", "Together these used 3.5 vCPU-minutes."]}}